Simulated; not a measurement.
{"formula": "LiMn2O4", "space_group": "C2/m", "property": "refractive index and optical absorption", "method": {"name": "r²SCAN+U by independent particles, moved to HSE06's gap, without excitons, local fields, phonons or spin–orbit coupling", "program": "dft", "known_error": "We have no test on magnets, and in our tests on 54 other crystals with direct gaps over 1.2 eV, it missed the refractive index measured below the gap by 3% on average."}, "notes": ["The onsets share the error of HSE06's gap. In our tests on 44 magnetic insulators of 3d metals, HSE06 missed the measured gap, mostly an edge of absorption, by 0.7 eV on average, and was usually too wide.", "Coordinates of k are in the reciprocal axes of the conventional cell.", "The remaining notes are on the crystal's structure and ground state.", "In our tests on oxides, the gap in r²SCAN with a U missed measured ones by 0.5 eV on average, and was about as often too wide as too narrow.", "r²SCAN+U can choose the wrong magnetic order, or give one to a crystal that really has none.", "With a U, an order of the d orbitals can distort a crystal far more than it really does."], "caution": "Some of these results are doubtful; see the notes after them.", "structure": {"cell": {"a": 10.359, "b": 5.682, "c": 5.727, "beta": 123.2}, "sites": [["Li", "4i", 0.3878, 0, 0.6369], ["Mn", "2a", 0, 0, 0], ["Mn", "2c", 0, 0, 0.5], ["Mn", "4e", 0.25, 0.25, 0], ["O", "4i", 0.2518, 0, 0.2223], ["O", "4i", 0.2529, 0, 0.7818], ["O", "8j", 0.0271, 0.2264, 0.7763]], "relaxed_in": "r²SCAN+U (U = 1.7 eV on Mn)", "starting_structure": "a measured one from the Crystallography Open Database"}, "values": {"refractive_index_at_long_wavelengths": 2.25, "electronic_permittivity": 5.05, "refractive_index_at_589_nm": 2.4, "refractive_index_at_589_nm_by_polarisation": {"at 52° from a": 2.29, "at 19° from c": 2.42, "along b": 2.48}, "birefringence_at_long_wavelengths": 0.184, "birefringence_at_589_nm": 0.191, "abbe_number": null, "onset_of_direct_absorption_at_1_per_μm_eV": 2.47, "onset_above_band_gap_eV": 0.37, "onset_of_direct_absorption_at_10_per_μm_eV": 2.89, "direct_absorption_at_589_nm_per_μm": 0, "efficiency_of_an_ideal_solar_cell_0.5_μm_thick_by_direct_absorption_percent": 10.9}, "ground_state": {"method": "r²SCAN+U", "program": "dft", "energy_above_hull_meV_per_atom": 3, "magnetic_order": "ferrimagnetic"}, "notes_on_the_results": {"notes": ["Every transition is moved up by 1.32 eV, which makes the least direct gap 2.38 eV, as in HSE06. The band gap in HSE06 is 2.10 eV, and without phonons nothing is absorbed between the two.", "The transition across r²SCAN+U's least direct gap, at the zone-boundary point k = (0, 0, 0.5), is forbidden or nearly so: its Kane energy 2|p|²/m is under 0.01 eV. The first transition at that point whose mean Kane energy is 1 eV or more lies 2.55 eV higher.", "Some polarisation reaches 1 per μm at 2.44 eV, and at 2.64 eV all of them do, a spread of 0.20 eV. The first polarisation lies along a and the last perpendicular to the ab plane, 86° apart.", "Up to 9 eV, the mean ε₂, smoothed, has peaks of 1.8 at 3.0 eV, 7.2 at 5.1 eV and 6.1 at 7.4 eV.", "The mean index rises by 0.2195 from 656 to 486 nm, for an Abbe number of 6.4, which doesn't count, since the crystal absorbs at or near those wavelengths.", "Sunlight (AM1.5G) offers 12.6 mA/cm² above the band gap of 2.10 eV, of which a film 500 nm thick on a mirror, with no reflection at its front, absorbs 6.6 by direct transitions. With only the radiative loss of a perfect absorber with that gap, a film's efficiency would be 10.9%. That is as uncertain as the absorption near the edge.", "The shift exceeds the gap that it corrects, so the strength of the absorption near the edge is uncertain. Where that absorption is strong, the index is uncertain too, even at long wavelengths. In a magnet one shift for all transitions is crude, and those within an ion's own shell, which colour many such crystals, are missing.", "The remaining notes are on the crystal's structure and ground state.", "The crystal's structure is within 0.1 Å of space group Imma.", "The crystal's relaxation began in space group Fd-3m with 14 atoms in the primitive cell, and didn't keep that symmetry."]}, "run_times": {"this_property": ["HSE06 single point with band energies (14 atoms, 48 k-points, bands at 5 k-points, spin-polarised): 26 s on 16 vCPUs (AMD EPYC).", "r²SCAN+U single point with independent-particle optics, 2 runs (14 atoms, 300 k-points, spin-polarised): 39 s (1 k-point for the optics, 38 empty bands) and 5.7 min (55 empty bands) on 16 vCPUs (AMD EPYC).", "Together these used 1.8 vCPU-hours."]}}